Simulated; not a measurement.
{"formula": "Ir2MnGa", "space_group": "Fm-3m", "property": "orbital make-up of the electronic states", "method": {"name": "r²SCAN, with Löwdin's projections of the states", "program": "our DFT code", "known_error": "In our tests on 61 crystals, our DFT code and VASP agreed within 0.05 eV on a centre and 1 point on a share nine times in ten, but another choice of orbitals often changes a share by 10 to 60% of itself, and typically moves a centre by 0.1 eV, or by 0.3 for an early metal's d and 0.7 for a metal's p."}, "notes": ["Our DFT code projects the states on free atoms' orbitals, made orthogonal by Löwdin's method, and our own script averages over energy, so counts and shares are approximate.", "A shell's centre is the mean energy of the middle 80% of its filled states, over all its element's atoms, and its marks are the means around their 10% and 90% points. Its count includes its share of the bonds, so a formally empty shell has one too.", "Energies are from the Fermi level, and states are counted down to −12 eV, or −17 for Ga 4s and Ga 4p. A shell may have gaps between its marks, so its centre is a mean and needn't be a level. Weight in a distant band can pull a mark far out, and the centre too.", "Densities of states are of both spins, and are converged to about 5%, except beside narrow peaks and in dips. Those at the Fermi level are averaged over about 0.1 eV, so beside a steep edge they take in its tail.", "The rest of the states lies in shells that aren't named, such as most elements' outer s, or in no orbital, as between the atoms. Most metals' empty p shells aren't projected on, so their neighbours' counts and shares take in part of that weight.", "These states are calculated without spin–orbit coupling, which would split Ir 5d.", "The remaining notes are on the crystal's structure and ground state.", "r²SCAN can give a metal moments that are too large, or that the real one lacks, and can choose the wrong order."], "caution": "The crystal's structure or ground state is in some doubt; see the notes after the results.", "structure": {"cell": {"a": 6.053}, "sites": [["Ir", "8c", 0.25, 0.25, 0.25], ["Mn", "4a", 0, 0, 0], ["Ga", "4b", 0.5, 0.5, 0.5]], "relaxed_in": "r²SCAN", "starting_structure": "a calculated one from the Materials Cloud three-dimensional crystals database, as copied in the data set Massive Atomic Diversity"}, "values": {"filled_shells": {"Ir 5d": {"electrons_per_atom": 8.1, "centre_eV": -3.29, "lower_mark_eV": -5.7, "upper_mark_eV": -1.2}, "Mn 3d": {"electrons_per_atom": 5.5, "centre_eV": -3.08, "lower_mark_eV": -5.3, "upper_mark_eV": -1.1}, "Ga 4s": {"electrons_per_atom": 1.2, "centre_eV": -8.07, "lower_mark_eV": -10.1, "upper_mark_eV": -2.7}, "Ga 4p": {"electrons_per_atom": 2.4, "centre_eV": -4.77, "lower_mark_eV": -7.4, "upper_mark_eV": -1.7}}, "states_at_the_fermi_level_per_eV_per_atom": 0.43, "mean_states_per_eV_per_atom_in_ranges_from_the_fermi_level": {"−1.5 to 0 eV": 0.51, "−0.3 to 0 eV": 0.48, "0 to 0.3 eV": 0.35, "0 to 1.5 eV": 0.46}, "shares_at_the_fermi_level_percent": {"Ir 5d": 67, "Mn 3d": 20, "Ga 4p": 6, "Ga 4s": 1, "the rest": 6}, "states_at_the_fermi_level_per_eV_per_atom_of_its_element": {"Ir 5d": 0.58, "Mn 3d": 0.35, "Ga 4s": 0.015, "Ga 4p": 0.098}}, "ground_state": {"method": "r²SCAN", "program": "our DFT code", "energy_above_hull_meV_per_atom": 0, "magnetic_order": "antiferromagnetic"}, "notes_on_the_results": {"notes": ["Within 1.5 eV of the Fermi level the density of states, per eV and atom and averaged over about 0.1 eV, is highest (0.82) at +1.05 eV. Within 1.5 eV of the Fermi level it is lowest (0.23) at +0.50 eV.", "The remaining notes are on the crystal's structure and ground state.", "In its magnetic order, a distortion shifts atoms by up to 0.01 Å, which is averaged out in the structure that is given."]}, "run_times": {"this_property": ["Our DFT code, r²SCAN single point with density of states (8 atoms, 10×10×10 k-mesh, 18×18×18 k-mesh for the density of states, spin-polarised): 17 s on 16 vCPUs (AMD EPYC)."]}}